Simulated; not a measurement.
{"molecule": "Co(allyl)(CO)3", "what": "How (allyl)tricarbonylcobalt ionises, takes up an electron and breaks into ions, in the gas", "formula": "C6H5CoO3", "ligands": {"allyl": "allyl", "CO": "carbonyl"}, "about": "Each species is calculated as one molecule in vacuum, in its lowest form found. Molecules are chosen to fill series, and some have never been made.", "series": ["The ions of M(allyl)(CO)3, in the gas", "The ions of Co(CO)3X, in the gas", "The ions of Co(allyl)(CO)ₙ, in the gas", "Ions by the loss of allyl from M(allyl)(CO)3, in the gas", "Ions by the loss of X from Co(CO)3X, in the gas", "Ions by the loss of allyl from Co(allyl)(CO)ₙ, in the gas", "Ions by the loss of CO from M(allyl)(CO)3, in the gas", "Ions by the loss of CO from Co(CO)3X, in the gas", "Ions by the loss of CO from Co(allyl)(CO)ₙ, in the gas"], "method": {"program": "PySCF 2.15.1, with density fitting. Our own code converges most of its orbitals, by direct minimisation, moves the atoms, and does some of its sums in a faster order.", "structures": "Relaxed in ωB97X-D3(BJ) and def2-TZVP (def2-SVP on C and H past 12 atoms), with core potentials beyond Kr, and with diffuse s and p functions for an anion. Differences of its forces gave the harmonic vibrations. Hirshfeld's charges and spins rest on spherical, spin-restricted Hartree–Fock atoms in their ground configurations, with fractional fillings.", "search": "A neutral's shapes, conformers and spins were searched with the learned potential OrbMol-v2, and then with DFT. Each ion was relaxed in its likely spins, first in def2-SVP, from the neutral's structure, from forms that the potential proposed and, with up to 8 atoms, from stretched and bent ones. It's the lowest form that any start reached, even if its bonds changed. Other isomers weren't searched for, and may lie lower.", "energies": "Differences of single points on those structures, with all electrons and scalar relativity (X2C), in x2c-TZVPPall with diffuse s, p and d functions (on H, x2c-TZVPall with a diffuse s). Each electronic state is the lowest found in ωB97X-D3(BJ), and the other methods start from it. Open shells are unrestricted, and so is a singlet where that was found to lower it. The main method is ωB97M-V, whose VV10 term is added after convergence, and B2GP-PLYP is a double hybrid. Each species has the spin that is lowest in ωB97M-V, unless all three other functionals put another lower. PBE0, and r²SCAN more so, tend to spread a hole or an extra electron too widely, which makes such ions too stable. An anion counts only if it holds its electron, in ωB97M-V and at its own structure, since the energy of one that doesn't depends on the basis.", "shared_terms": "Every method's value includes the same spin–orbit shift, from two-component X2C with Boettger's screening, in a split-valence basis, with 30% exact and 70% non-collinear Slater exchange, whose spin part is scaled where a transition metal's spin would otherwise change. In tests that scaling itself lowered a state by up to 0.14 eV (2% of an ionisation energy), and which states had it isn't recorded. The shift can also miss much of a degenerate level's lowering, which matters most in small radicals of heavy metals. Adiabatic values and thresholds are for 0 K, with the same unscaled zero-point energies. Vertical ones have none. An affinity is positive where the anion lies below the neutral.", "neutrals_whose_search_was_refined_in_PBE0-D3(BJ)_in_dft": ["Co(allyl)(CO)3", "Co(CO)3", "allyl", "Co(allyl)(CO)2", "CO"]}, "checks_against_measurements": ["On 24 measured vertical ionisation energies of transition metals' compounds (d⁰ and d¹⁰ halides and oxides, metallocenes and two carbonyls), ωB97M-V is off by a mean of 0.22 eV (2.3%), which passes the limit of 5% that was set beforehand, as do its trends. It had no case like this one, so this counts as unchecked.", "On 23 measured adiabatic ionisation energies of transition metals' compounds (small oxides, carbonyls, Cp compounds and three monofluorides), ωB97M-V is off by a mean of 0.22 eV (2.9%), which passes the limit of 5% that was set beforehand, as do its trends. It had no case like this one, so this counts as unchecked.", "On 36 measured adiabatic electron affinities of transition metals' compounds (mostly oxides and carbonyls, with only two halides), ωB97M-V is off by a mean of 0.20 eV (9.8%), which passes the limit of 12% that was set beforehand, as do its trends. It had no case like this one, so this counts as unchecked.", "On 14 measured vertical detachment energies (two thirds of them of metal halides' closed-shell anions), ωB97M-V is off by a mean of 0.13 eV (2.7%), but that is too few to judge. It gave no value for 1 more. Its mean signed error is -2.0%, and its largest is 0.22 eV. Its differences between related molecules are 17% off, and 5 of the 5 that are clearly not zero have the right sign. The other methods' mean errors are PBE0-D3(BJ) 11.1% on 14, r²SCAN-D4 15.0% on 14, B2GP-PLYP-D3(BJ) 5.4% on 14, CCSD(T) 1.2% on 14.", "On 16 measured thresholds of dissociative ionisation (of halomethanes, three hydrides and three carbonyls), ωB97M-V is off by a mean of 0.25 eV (2.1%), which passes the limit of 3% that was set beforehand, as do its trends. It had no case like this one, so this counts as unchecked.", "Vertical affinities and the other thresholds have no check of their own."], "check_of_the_search": "120 of these molecules, of up to 25 atoms, were drawn at random and calculated again from other starts, with twice the search. Of 63 main-group ones, 59 kept their ionisation energies and adiabatic affinity within 0.05 eV (about 0.5% of an ionisation energy), and in 1 a value changed by over 0.2 eV or only one search found the ion. Of 57 with a transition metal, 54 kept their ionisation energies and adiabatic affinity within 0.05 eV (about 0.5% of an ionisation energy), and in none a value changed by over 0.2 eV or only one search found the ion.", "check_in_a_second_code": "Psi4 1.11 repeated ωB97M-V's single points for 56 small molecules drawn at random, from its own first guess and with no search for the electronic state. Of 99 adiabatic ionisation energies and affinities, 88 agree within 0.02 eV (about 0.2% of an ionisation energy, or 1% of an affinity), and 9 differ by over 0.1 eV. In 8 of those Psi4's total energies are the higher, as they would be if it stopped in a higher state. The median difference is 0.3 meV. ", "doubts": ["Some of these results are doubtful; see the notes after them."], "ionisation": {"vertical_ionisation_energy": {"eV": {"ωB97M-V": 7.48, "PBE0-D3(BJ)": 7.6, "r²SCAN-D4": 7.91, "B2GP-PLYP-D3(BJ)": 9.09}, "agreement": "They agree on its sign, and span 1.61 eV (22% of ωB97M-V's).", "of_which_eV": {"spin–orbit": 0.0}}, "adiabatic_ionisation_energy": {"eV": {"ωB97M-V": 6.75, "PBE0-D3(BJ)": 6.99, "r²SCAN-D4": 7.49, "B2GP-PLYP-D3(BJ)": 8.72}, "agreement": "They agree on its sign, and span 1.97 eV (29% of ωB97M-V's).", "of_which_eV": {"zero-point": -0.03, "spin–orbit": 0.0}}, "the_ion's_relaxation_from_the_neutral's_structure_in_ωB97M-V_eV": -0.7, "the_orbital_that_is_emptied_in_ωB97M-V": {"percent_on": {"Co 3d": 66, "C 2p": 18, "C 2s": 6, "O 2p": 5}, "rms_radius_Å": 1.4, "without_that_electron_it_is_a": "doublet"}}, "attachment": {"adiabatic_electron_affinity": {"the_ion_is": "rearranged", "eV": {"ωB97M-V": 0.65, "PBE0-D3(BJ)": 0.86, "r²SCAN-D4": 0.98, "B2GP-PLYP-D3(BJ)": -1.0}, "agreement": "They disagree on its sign, and span 1.98 eV (305% of ωB97M-V's).", "of_which_eV": {"zero-point": 0.14, "spin–orbit": 0.0}}, "anion's_vertical_detachment_energy": {"the_ion_is": "rearranged", "eV": {"ωB97M-V": 1.98, "PBE0-D3(BJ)": 2.08, "r²SCAN-D4": 2.15, "B2GP-PLYP-D3(BJ)": 1.85}, "agreement": "They agree on its sign, and span 0.30 eV (15% of ωB97M-V's).", "of_which_eV": {"spin–orbit": 0.0}}, "the_extra_electron's_orbital_in_the_relaxed_anion_in_ωB97M-V": {"percent_on": {"C 2p": 64, "Co 3d": 22, "C 2s": 7}, "rms_radius_Å": 2.1, "note": "One of the two states is a broken-symmetry singlet, which can make this orbital too local.", "without_that_electron_it_is_a": "singlet"}, "notes": ["At the neutral's structure, Co(allyl)(CO)3⁻ isn't bound in these calculations, so no vertical affinity is given.", "Co(allyl)(CO)3⁻ has 1 stretched or broken Co–C bond (2.97 Å).", "A spectrum is unlikely to show the adiabatic value, since that form is so unlike the neutral, and a barrier may lie between them."]}, "breaking": {"a_threshold_is": "The least energy that an electron has to bring, for two parts at rest in their lowest forms. An ion can appear later than that, since no barrier or rate of breaking is calculated, and attachment happens only at the molecule's resonances, which aren't calculated either. A negative threshold means that the step gives out energy. To break a bond into neutrals or an ion pair, an electron usually has to excite the molecule first, which can take several eV more than the energy given. Only the breaks that are listed were calculated, and another, such as one within a ligand or the loss of H2 or HX, may need less.", "breaks": [{"parts": [{"species": "Co(CO)3", "name": "tricarbonylcobalt", "spins": {"Co(CO)3": "doublet", "Co(CO)3⁺": "triplet", "Co(CO)3⁻": "singlet"}, "in_ωB97M-V_eV": {"adiabatic ionisation energy": 6.86, "adiabatic electron affinity": 1.27}}, {"species": "allyl", "name": "allyl radical", "spins": {"allyl": "doublet", "allyl⁺": "singlet", "allyl⁻": "singlet"}, "in_ωB97M-V_eV": {"adiabatic ionisation energy": 8.01, "adiabatic electron affinity": 0.49}}], "thresholds": [{"bond dissociation energy at 0 K": "Co(allyl)(CO)3 → Co(CO)3 + allyl", "eV": {"ωB97M-V": 2.11, "PBE0-D3(BJ)": 2.06, "r²SCAN-D4": 2.4, "B2GP-PLYP-D3(BJ)": 4.2}, "agreement": "They agree on its sign, and span 2.14 eV (101% of ωB97M-V's).", "of_which_eV": {"zero-point": -0.2, "spin–orbit": 0.0}}, {"dissociative ionisation": "e⁻ + Co(allyl)(CO)3 → Co(CO)3⁺ + allyl + 2 e⁻", "eV": {"ωB97M-V": 8.97, "PBE0-D3(BJ)": 9.28, "r²SCAN-D4": 10.21, "B2GP-PLYP-D3(BJ)": 11.19}, "agreement": "They agree on its sign, and span 2.22 eV (25% of ωB97M-V's).", "of_which_eV": {"zero-point": -0.22, "spin–orbit": 0.0}, "dissociation_energy_of_Co(allyl)(CO)3⁺_into_these_in_ωB97M-V_eV": 2.22}, {"dissociative ionisation": "e⁻ + Co(allyl)(CO)3 → Co(CO)3 + allyl⁺ + 2 e⁻", "eV": {"ωB97M-V": 10.12, "PBE0-D3(BJ)": 10.25, "r²SCAN-D4": 10.7, "B2GP-PLYP-D3(BJ)": 12.17}, "agreement": "They agree on its sign, and span 2.05 eV (20% of ωB97M-V's).", "of_which_eV": {"zero-point": -0.14, "spin–orbit": 0.0}, "dissociation_energy_of_Co(allyl)(CO)3⁺_into_these_in_ωB97M-V_eV": 3.37}, {"dissociative attachment": "e⁻ + Co(allyl)(CO)3 → Co(CO)3⁻ + allyl", "eV": {"ωB97M-V": 0.84, "PBE0-D3(BJ)": 0.53, "r²SCAN-D4": 0.28, "B2GP-PLYP-D3(BJ)": -0.78}, "agreement": "They disagree on its sign, and span 1.62 eV (193% of ωB97M-V's).", "of_which_eV": {"zero-point": -0.2, "spin–orbit": 0.0}, "dissociation_energy_of_Co(allyl)(CO)3⁻_into_these_in_ωB97M-V_eV": 1.49}, {"dissociative attachment": "e⁻ + Co(allyl)(CO)3 → Co(CO)3 + allyl⁻", "eV": {"ωB97M-V": 1.63, "PBE0-D3(BJ)": 1.66, "r²SCAN-D4": 2.06, "B2GP-PLYP-D3(BJ)": 3.73}, "agreement": "They agree on its sign, and span 2.10 eV (129% of ωB97M-V's).", "of_which_eV": {"zero-point": -0.28, "spin–orbit": 0.0}, "dissociation_energy_of_Co(allyl)(CO)3⁻_into_these_in_ωB97M-V_eV": 2.27}, {"ion pair": "e⁻ + Co(allyl)(CO)3 → Co(CO)3⁺ + allyl⁻ + e⁻", "eV": {"ωB97M-V": 8.49, "PBE0-D3(BJ)": 8.87, "r²SCAN-D4": 9.87, "B2GP-PLYP-D3(BJ)": 10.72}, "agreement": "They agree on its sign, and span 2.23 eV (26% of ωB97M-V's).", "of_which_eV": {"zero-point": -0.3, "spin–orbit": 0.0}}]}, {"parts": [{"species": "Co(allyl)(CO)2", "name": "(allyl)dicarbonylcobalt", "spins": {"Co(allyl)(CO)2": "singlet", "Co(allyl)(CO)2⁺": "doublet", "Co(allyl)(CO)2⁻": "doublet"}, "in_ωB97M-V_eV": {"adiabatic ionisation energy": 6.57, "adiabatic electron affinity": 0.8}}, {"species": "CO", "name": "carbon monoxide", "spins": {"CO": "singlet", "CO⁺": "doublet"}, "in_ωB97M-V_eV": {"adiabatic ionisation energy": 14.21}, "notes": ["No form of CO⁻ was found that holds its electron and lies less than 1 eV above CO, in ωB97X-D3(BJ) and without zero-point energy."]}], "thresholds": [{"bond dissociation energy at 0 K": "Co(allyl)(CO)3 → Co(allyl)(CO)2 + CO", "eV": {"ωB97M-V": 0.87, "PBE0-D3(BJ)": 1.05, "r²SCAN-D4": 1.35, "B2GP-PLYP-D3(BJ)": 1.61}, "agreement": "They agree on its sign, and span 0.74 eV (85% of ωB97M-V's).", "of_which_eV": {"zero-point": -0.11, "spin–orbit": 0.0}}, {"dissociative ionisation": "e⁻ + Co(allyl)(CO)3 → Co(allyl)(CO)2⁺ + CO + 2 e⁻", "eV": {"ωB97M-V": 7.44, "PBE0-D3(BJ)": 7.83, "r²SCAN-D4": 8.56, "B2GP-PLYP-D3(BJ)": 9.62}, "agreement": "They agree on its sign, and span 2.18 eV (29% of ωB97M-V's).", "of_which_eV": {"zero-point": -0.11, "spin–orbit": 0.0}, "dissociation_energy_of_Co(allyl)(CO)3⁺_into_these_in_ωB97M-V_eV": 0.69}, {"dissociative ionisation": "e⁻ + Co(allyl)(CO)3 → Co(allyl)(CO)2 + CO⁺ + 2 e⁻", "eV": {"ωB97M-V": 15.08, "PBE0-D3(BJ)": 15.03, "r²SCAN-D4": 15.18, "B2GP-PLYP-D3(BJ)": 15.63}, "agreement": "They agree on its sign, and span 0.60 eV (4% of ωB97M-V's).", "of_which_eV": {"zero-point": -0.11, "spin–orbit": 0.0}, "dissociation_energy_of_Co(allyl)(CO)3⁺_into_these_in_ωB97M-V_eV": 8.33}, {"dissociative attachment": "e⁻ + Co(allyl)(CO)3 → Co(allyl)(CO)2⁻ + CO", "eV": {"ωB97M-V": 0.07, "PBE0-D3(BJ)": 0.14, "r²SCAN-D4": 0.29, "B2GP-PLYP-D3(BJ)": 2.2}, "agreement": "They agree on its sign, and span 2.13 eV (3043% of ωB97M-V's).", "of_which_eV": {"zero-point": -0.2, "spin–orbit": 0.0}, "dissociation_energy_of_Co(allyl)(CO)3⁻_into_these_in_ωB97M-V_eV": 0.72}, {"ion pair": "e⁻ + Co(allyl)(CO)3 → Co(allyl)(CO)2⁻ + CO⁺ + e⁻", "eV": {"ωB97M-V": 14.29, "PBE0-D3(BJ)": 14.12, "r²SCAN-D4": 14.12, "B2GP-PLYP-D3(BJ)": 16.23}, "agreement": "They agree on its sign, and span 2.11 eV (15% of ωB97M-V's).", "of_which_eV": {"zero-point": -0.2, "spin–orbit": 0.0}}]}], "notes": ["In ωB97M-V the lowest dissociative ionisation here is e⁻ + Co(allyl)(CO)3 → Co(allyl)(CO)2⁺ + CO + 2 e⁻, at 7.44 eV. It's the lowest in the other methods too.", "In ωB97M-V the lowest dissociative attachment here is e⁻ + Co(allyl)(CO)3 → Co(allyl)(CO)2⁻ + CO, at 0.07 eV. Another is lower in B2GP-PLYP-D3(BJ)."]}, "structures": [{"species": "Co(allyl)(CO)3", "spin": "singlet", "in_ωB97X-D3(BJ)": {"parts": [{"part": "Co", "count": 1, "Hirshfeld_charge_e": -0.02}, {"part": "allyl", "count": 1, "distances_Å": {"Co–C": [1.992, 2.065, 2.065]}, "Hirshfeld_charge_e": 0.01}, {"part": "CO", "count": 2, "distances_Å": {"Co–C": 1.784}, "Hirshfeld_charge_e": 0.0}, {"part": "CO", "count": 1, "distances_Å": {"Co–C": 1.832}, "Hirshfeld_charge_e": 0.0}], "angles_degrees": {"C–Co–C": [97, 107], "C–Co–allyl": [109, 118]}, "zero_point_energy_eV": 2.653, "atoms_Å": "Co 0.000 0.000 0.000; C -1.633 -1.259 0.120; C -1.528 -0.374 1.221; C -1.556 1.008 0.911; H -1.486 -2.331 0.281; H -2.300 -1.007 -0.710; H -1.228 -0.730 2.211; H -2.218 1.367 0.119; H -1.348 1.736 1.701; C 1.168 1.105 0.773; O 1.885 1.839 1.274; C -0.235 0.603 -1.714; O -0.364 0.981 -2.781; C 1.082 -1.415 -0.088; O 1.742 -2.345 -0.152"}}, {"species": "Co(allyl)(CO)3⁺", "spin": "doublet", "⟨S²⟩_in_ωB97M-V": 0.8, "spins_relaxed": ["doublet", "quartet"], "starts_relaxed": {"by the learned potential": 48, "by DFT": 4}, "in_ωB97X-D3(BJ)": {"parts": [{"part": "Co", "count": 1, "Hirshfeld_charge_e": 0.13, "Hirshfeld_spin": 1.07}, {"part": "allyl", "count": 1, "distances_Å": {"Co–C": [2.076, 2.076, 2.087]}, "Hirshfeld_charge_e": 0.33, "Hirshfeld_spin": -0.11}, {"part": "CO", "count": 2, "distances_Å": {"Co–C": 1.879}, "Hirshfeld_charge_e": 0.18, "Hirshfeld_spin": 0.0}, {"part": "CO", "count": 1, "distances_Å": {"Co–C": 2.005}, "Hirshfeld_charge_e": 0.18, "Hirshfeld_spin": 0.03}], "angles_degrees": {"C–Co–C": [96, 102], "C–Co–allyl": [103, 126]}, "zero_point_energy_eV": 2.621, "atoms_Å": "Co 0.000 0.000 0.000; C -0.248 0.234 2.048; C 1.117 0.062 1.762; C 1.503 -1.042 0.983; H -0.877 -0.651 2.215; H -0.609 1.163 2.497; H 1.806 0.906 1.884; H 0.964 -1.993 1.095; H 2.521 -1.117 0.593; C -1.776 0.548 -0.277; O -2.841 0.880 -0.427; C 0.845 1.701 -0.643; O 1.340 2.655 -0.968; C 0.341 -0.988 -1.562; O 0.562 -1.586 -2.489"}}, {"species": "Co(allyl)(CO)3⁻", "spin": "doublet", "⟨S²⟩_in_ωB97M-V": 0.83, "starts_relaxed": {"by the learned potential": 24, "by DFT": 2}, "in_ωB97X-D3(BJ)": {"parts": [{"part": "Co", "count": 1, "Hirshfeld_charge_e": -0.08, "Hirshfeld_spin": 0.87}, {"part": "allyl", "count": 1, "distances_Å": {"Co–C": [2.085, 2.365, 2.97]}, "Hirshfeld_charge_e": -0.39, "Hirshfeld_spin": 0.25}, {"part": "CO", "count": 2, "distances_Å": {"Co–C": 1.788}, "Hirshfeld_charge_e": -0.16, "Hirshfeld_spin": -0.04}, {"part": "CO", "count": 1, "distances_Å": {"Co–C": 1.788}, "Hirshfeld_charge_e": -0.19, "Hirshfeld_spin": -0.03}], "angles_degrees": {"C–Co–C": [102, 105, 118], "C–Co–allyl": [101, 104, 128]}, "zero_point_energy_eV": 2.511, "atoms_Å": "Co 0.000 0.000 0.000; C -0.732 -1.861 -0.592; C -0.757 -2.080 0.833; C 0.293 -2.459 1.639; H -1.708 -1.834 -1.090; H 0.031 -2.409 -1.161; H -1.710 -1.867 1.337; H 1.276 -2.695 1.216; H 0.185 -2.502 2.727; C -0.567 0.831 -1.478; O -0.988 1.242 -2.475; C 1.779 -0.009 -0.121; O 2.926 0.089 -0.248; C -0.754 0.989 1.284; O -1.219 1.698 2.076"}}], "notes_on_the_results": {"doubts": ["ωB97M-V lies 0.39 eV outside the other functionals' range for e⁻ + Co(allyl)(CO)3 → Co(CO)3⁺ + allyl⁻ + e⁻ (and over 0.3 eV for 3 more thresholds), so the main value is unsure. In smaller compounds of transition metals where it did so, CCSD(T) usually lay towards the others.", "The double hybrid lies 1.94 eV outside the other functionals' range for e⁻ + Co(allyl)(CO)3 → Co(allyl)(CO)2⁻ + CO⁺ + e⁻ (and over 0.6 eV for the vertical ionisation energy, the adiabatic ionisation energy, the adiabatic electron affinity and 8 more thresholds). Either side may be wrong, as where one determinant describes a species badly.", "In the reference determinant of B2GP-PLYP-D3(BJ), Co(allyl)(CO)3⁺ is a mixture of spins (⟨S²⟩ is 1.20, against 0.75 for a pure doublet), which makes B2GP-PLYP-D3(BJ) less sure.", "In the reference determinant of B2GP-PLYP-D3(BJ), Co(allyl)(CO)3⁻ is a mixture of spins (⟨S²⟩ is 1.60, against 0.75 for a pure doublet), which makes B2GP-PLYP-D3(BJ) less sure.", "In the reference determinant of B2GP-PLYP-D3(BJ), Co(CO)3 is a mixture of spins (⟨S²⟩ is 1.42, against 0.75 for a pure doublet), which makes B2GP-PLYP-D3(BJ) less sure.", "In the reference determinant of B2GP-PLYP-D3(BJ), Co(allyl)(CO)2⁺ is a mixture of spins (⟨S²⟩ is 1.13, against 0.75 for a pure doublet), which makes B2GP-PLYP-D3(BJ) less sure.", "In the reference determinant of B2GP-PLYP-D3(BJ), Co(allyl)(CO)2⁻ is a mixture of spins (⟨S²⟩ is 1.49, against 0.75 for a pure doublet), which makes B2GP-PLYP-D3(BJ) less sure.", "In the reference determinant of B2GP-PLYP-D3(BJ), Co(allyl)(CO)3⁺ at the neutral's structure is a mixture of spins (⟨S²⟩ is 1.10, against 0.75 for a pure doublet), which makes B2GP-PLYP-D3(BJ) less sure.", "In ωB97M-V, Co(allyl)(CO)3 at the anion's structure is a mixture of spins (⟨S²⟩ is 0.41, against 0.00 for a pure singlet), and no energy is corrected for that."]}, "run_times": ["ωB97X-D3(BJ) relaxations of a neutral species, with its vibrations, and its single points in four functionals and with spin–orbit coupling, and its ions at that structure, its Hartree–Fock orbitals and its dipole in small fields, in PySCF, 3 runs (7 to 15 atoms): 738 to 1,065 s each on 8 vCPUs (AMD EPYC).", "search over the ions' shapes, conformers and spins, with the learned potential OrbMol-v2, 4 runs (7 to 15 atoms): 33 to 159 s each on 4 vCPUs (AMD EPYC, Intel Xeon).", "ωB97X-D3(BJ) relaxations of a cation, with its vibrations, and its single points in four functionals and with spin–orbit coupling, in PySCF, 3 runs (7 to 15 atoms): 854 to 1,998 s each on 8 vCPUs (AMD EPYC, Intel Xeon).", "ωB97X-D3(BJ) relaxations of an anion, with its vibrations, and its single points in four functionals and with spin–orbit coupling, in PySCF, 3 runs (7 to 15 atoms): 1,098 to 2,560 s each on 8 vCPUs (AMD EPYC).", "ωB97X-D3(BJ) relaxations of a neutral species, with its vibrations, and its single points in four functionals and with spin–orbit coupling, and its ions at that structure, its Hartree–Fock orbitals and its dipole in small fields, in PySCF, 2 runs (2 to 8 atoms): 21 to 275 s each on 4 vCPUs (AMD EPYC).", "ωB97X-D3(BJ) relaxations of a cation, with its vibrations, and its single points in four functionals and with spin–orbit coupling, in PySCF, 2 runs (2 to 8 atoms): 26 to 130 s each on 4 vCPUs (AMD EPYC).", "ωB97X-D3(BJ) relaxations of an anion, with its vibrations, and its single points in four functionals and with spin–orbit coupling, in PySCF (8 atoms): 205 s on 4 vCPUs (AMD EPYC).", "ωB97X-D3(BJ) relaxations of an anion, in PySCF (2 atoms): 14 s on 4 vCPUs (AMD EPYC).", "a repeat of two charges' ωB97M-V single points, for the orbital between them, in PySCF (15 atoms): 299 s on 8 vCPUs (AMD EPYC)."]}